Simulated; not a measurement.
{"formula": "Na3Ce2PaS6", "space_group": "C2/m", "property": "relaxed structure and formation energy", "method": {"name": "r²SCAN", "program": "dft", "known_error": "On compounds of Pa to Cm in our tests, with or without rVV10, it missed over 50 measured formation enthalpies by 0.07 to 0.08 eV per atom and 147 volumes by 2.2% on average. Its competing phases and elements may have used any of our builds. Put on one zero, their energies agreed within 0.13 meV per atom in nine of ten, but about one magnetic run in fifty ended in another state."}, "notes": ["A learned potential took the relaxation's first steps, and DFT finished it. No distortion of lower symmetry was looked for, except any that an order of spins or orbitals brings, so the crystal may be unstable against one.", "The values with spin–orbit coupling rest on a further run, with no atom moved and the spins started along c. All the others leave it out. With Pa to Cm we haven't tested the coupling's effect on the formation energy against measurement, and it can differ much between functionals and between programs.", "The hull is built from a list of measured and predicted phases of these elements, in the same method. Most of those were relaxed by a learned potential and then loosely by DFT, which in a few left the potential's cell as it was.", "In our tests the cohesive energies of Th to Cm missed by up to 1 eV per atom.", "The states at the Fermi level are averaged over about 0.1 eV.", "A label such as Na1 counts that element's sites, in the structure's order.", "The formation energy is relative to bcc Na, fcc Ce, tetragonal Pa and orthorhombic S₈.", "Our list of phases has no other structure of this formula, so none was compared.", "Few compounds of Pa have been made, so a missing competing phase is likelier than usual.", "r²SCAN leaves the 4f electron of trivalent Ce at the Fermi level, which can make an insulator a metal. A partly filled 4f shell has several states in r²SCAN, and a calculation can end in one that is up to 0.1 eV per atom above the lowest.", "A partly filled 5f shell has several states in r²SCAN, and a calculation can end in one that is up to 0.1 eV per atom above the lowest, with another gap and another ranking of the magnetic orders.", "The moments on protactinium are the spins alone, without the orbital moment, which opposes the spin and is usually as large or larger. The real moments on protactinium, and their order, may be quite different, or they may vanish.", "Protactinium has no stable isotope, so this crystal is radioactive.", "r²SCAN puts the filled 5f levels of protactinium too high and the empty ones too low, which can close a gap, and then makes its magnetic order unreliable.", "r²SCAN can give a metal moments that are too large, or that the real one lacks, and can choose the wrong order.", "The moment on Ce is the spin alone, without the orbital moment, which opposes the spin and is usually larger."], "caution": "Some of these results are doubtful; see the notes after them.", "values": {"formation_energy_eV_per_atom": -1.948, "energy_above_hull_meV_per_atom": 32, "cohesive_energy_eV_per_atom": 4.89, "band_gap_eV": 0.0, "states_at_fermi_level_per_eV_per_atom": 0.5, "unenhanced_sommerfeld_coefficient_mJ_per_K2_per_mol_of_atoms": 1.18, "density_g_per_cm3": 4.37, "volume_Å3_per_atom": 24.46, "magnetic_order": "ferromagnetic", "kind_of_order_is_decided_in_this_method": false, "net_moment_μB_per_formula_unit": 4.0, "formation_energy_with_spin_orbit_eV_per_atom": -1.931, "band_gap_with_spin_orbit_eV": 0.0, "states_at_fermi_level_with_spin_orbit_per_eV_per_atom": 0.72, "dimensions_of_bonding": 3, "is_polar": false, "nearest_neighbours_Å": {"Pa–S": 2.78, "Ce–S": 2.88, "Na–S": 2.92}, "neighbours": {"Na1": "6 S (4 at 2.94 and 2 at 3.02 Å) [NaS₆ octahedron, angles 86 to 94°]", "Na2": "6 S (2 at 2.92, 2 at 2.93 and 2 at 3.01 Å) [NaS₆ octahedron, angles 86 to 92°]", "Ce": "6 S (4 at 2.88 and 2 at 2.89 Å) [CeS₆ octahedron, angles 85 to 94°]", "Pa": "6 S (2 at 2.78 and 4 at 2.79 Å) [PaS₆ octahedron]", "S1": "1 Pa at 2.78 Å, 2 Ce at 2.88 Å and 3 Na (2 at 2.93 and 1 at 3.02 Å)", "S2": "1 Pa at 2.79 Å, 2 Ce at 2.88 and 2.89 Å and 3 Na (1 at 2.92, 1 at 2.94 and 1 at 3.01 Å)"}, "lowest_mixture_of_other_formulas": [{"formula": "NaCeS2", "space_group": "R-3m", "share_of_atoms": 0.667, "formation_energy_eV_per_atom": -2.094, "structure_is_from": "the Materials Project"}, {"formula": "Na2PaS3", "space_group": "C2/m", "share_of_atoms": 0.25, "formation_energy_eV_per_atom": -1.759, "structure_is_by_analogy": true}, {"formula": "PaS", "space_group": "Fm-3m", "share_of_atoms": 0.083, "formation_energy_eV_per_atom": -1.733, "structure_is_by_analogy": true}], "energy_above_that_mixture_meV_per_atom": 32}, "structure": {"cell": {"a": 7.137, "b": 12.375, "c": 7.058, "beta": 109.64}, "sites": [["Na", "2a", 0, 0, 0], ["Na", "4g", 0, 0.3328, 0], ["Ce", "4h", 0, 0.1653, 0.5], ["Pa", "2d", 0, 0.5, 0.5], ["S", "4i", 0.2571, 0, 0.7363], ["S", "8j", 0.2396, 0.3379, 0.7364]], "relaxed_in": "r²SCAN", "before_relaxation": {"source": "a calculated one from the Alexandria database", "space_group": "C2/m", "cell": {"a": 7.041, "b": 12.192, "c": 7.125, "beta": 109.27}, "sites": [["Na", "2a", 0, 0, 0], ["Na", "4g", 0, 0.3322, 0], ["Ce", "4h", 0, 0.1668, 0.5], ["Pa", "2d", 0, 0.5, 0.5], ["S", "4i", 0.2553, 0, 0.7324], ["S", "8j", 0.2396, 0.3388, 0.7346]]}}, "notes_on_the_results": {"notes": ["Through its 6 S, each Na shares edges with 6 Na, 4 Ce and 2 Pa, and corners with 4 Ce and 2 Pa. Through its 6 S, Ce shares edges with 6 Na, 3 Ce and 3 Pa, and corners with 6 Na. Through its 6 S, Pa shares edges with 6 Na and 6 Ce, and corners with 6 Na.", "The magnetic order is undecided, since the states that were compared may fill their orbitals differently.", "Spin–orbit coupling's change in the states at the Fermi level is so large that it may come from a sharp peak in the density of states, and is then unreliable."]}, "run_times": {"relaxation_and_ground_state": ["The learned potential PET-MAD, first guess at the structure, which DFT may not use (12 atoms): 11 s on 4 vCPUs (Intel Xeon).", "r²SCAN single point (12 atoms, 36 k-points, spin-polarised): 2.1 min on 4 vCPUs (AMD EPYC).", "r²SCAN single point, 13 runs (spin-polarised): from 34 s (12 atoms, 192 k-points, light settings) to 7.1 min (24 atoms, 96 k-points, light settings) on 16 vCPUs, summing to 24 min.", "r²SCAN single point, 2 runs (24 atoms, 168 k-points, spin-polarised): 15 to 18 min each on 32 vCPUs.", "r²SCAN relaxation, 2 runs (12 atoms, spin-polarised): 2.1 min (135 k-points, 7 steps) and 4.4 min (288 k-points, 5 steps) on 16 vCPUs.", "r²SCAN relaxation (24 atoms, 80 k-points, spin-polarised, 5 steps): 20 min on 32 vCPUs (AMD EPYC).", "r²SCAN single point, 6 runs: from 4 s (12 atoms, 180 k-points, light settings) to 70 s (24 atoms, 168 k-points, spin-polarised) on 16 vCPUs, summing to 3.6 min.", "r²SCAN relaxation (24 atoms, 80 k-points, spin-polarised, 5 steps): 31 s on 16 vCPUs (AMD EPYC).", "r²SCAN single point with band energies, 3 runs (12 atoms, 288 k-points, spin-polarised): from 72 s (bands at 85 k-points) to 4.3 min (bands at 260 k-points) on 16 vCPUs, summing to 7.6 min.", "r²SCAN single point with density of states (12 atoms, 4×4×4 k-mesh, 8×8×8 k-mesh for the density of states, spin-polarised): 30 s on 16 vCPUs (AMD EPYC).", "r²SCAN+SOC single point with density of states (12 atoms, 4×4×4 k-mesh, 8×8×8 k-mesh for the density of states): 6.4 min on 16 vCPUs (AMD EPYC).", "Together these used 42 vCPU-hours."]}}